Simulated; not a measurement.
{"formula": "Ba(H2PO2)2", "space_group": "Ccce", "property": "orbital make-up of the electronic states", "method": {"name": "r²SCAN+rVV10, with Löwdin's projections of the states", "program": "our DFT code", "known_error": "In our tests on 61 crystals, our DFT code and VASP agreed within 0.05 eV on a centre and 1 point on a share nine times in ten, but another choice of orbitals often changes a share by 10 to 60% of itself, and typically moves a centre by 0.1 eV, or by 0.3 for an early metal's d and 0.7 for a metal's p."}, "notes": ["Our DFT code projects the states on free atoms' orbitals, made orthogonal by Löwdin's method, and our own script averages over energy, so counts and shares are approximate.", "A shell's centre is the mean energy of the middle 80% of its filled states, over all its element's atoms, and its marks are the means around their 10% and 90% points. Its count includes its share of the bonds, so a formally empty shell has one too.", "What a shell has below the lowest energy that is counted, as in the 2s bands of N, O and F, is left out, so its count can be short.", "Energies are from the valence-band top, and states are counted down to −12 eV, or −17 for Ba 5p. A shell may have gaps between its marks, so its centre is a mean and needn't be a level. Weight in a distant band can pull a mark far out, and the centre too.", "The shares of the highest filled and the lowest empty state are means over any states that are degenerate with them. Those within 0.3 eV can differ, since a flatter band nearby can outweigh that state.", "The empty d shell of Ba is projected on for the shares, and not for the counts.", "The d shell of Ba is wide enough to take in part of the neighbours' states, so its weight in the filled states can be too high.", "These states are calculated without spin–orbit coupling, which would split Ba 5p.", "The remaining notes are on the crystal's structure and ground state.", "The gap in r²SCAN+rVV10 is typically 20 to 30% too narrow, by our tests."], "caution": "Some of these results are doubtful; see the notes after them.", "structure": {"origin_choice": 2, "cell": {"a": 6.259, "b": 15.062, "c": 6.125}, "sites": [["Ba", "4a", 0, 0.25, 0.25], ["H", "16i", 0.1208, 0.0436, 0.6195], ["P", "8f", 0, 0.6021, 0.25], ["O", "16i", 0.1497, 0.1543, 0.896]], "relaxed_in": "r²SCAN+rVV10", "starting_structure": "a measured one from the Crystallography Open Database"}, "values": {"filled_shells": {"Ba 5p": {"electrons_per_atom": 5.9, "centre_eV": -9.84, "lower_mark_eV": -10.1, "upper_mark_eV": -8.0}, "H 1s": {"electrons_per_atom": 1.1, "centre_eV": -3.98, "lower_mark_eV": -8.6, "upper_mark_eV": -0.4}, "P 3p": {"electrons_per_atom": 1.9, "centre_eV": -4.86, "lower_mark_eV": -7.8, "upper_mark_eV": -3.2}, "O 2p": {"electrons_per_atom": 5.1, "centre_eV": -2.18, "lower_mark_eV": -5.2, "upper_mark_eV": -0.7}}, "shares_within_0.3_eV_of_the_valence_band_top_percent": {"O 2p": 56, "H 1s": 33, "P 3p": 4, "Ba 5d": 2, "the rest": 5}, "shares_within_0.3_eV_of_the_conduction_band_bottom_percent": {"P 3p": 24, "Ba 5d": 17, "O 2p": 4, "H 1s": 2, "the rest": 52}, "shares_of_the_highest_filled_state_percent": {"O 2p": 55, "H 1s": 34, "P 3p": 4, "Ba 5d": 1, "the rest": 5}, "shares_of_the_lowest_empty_state_percent": {"P 3p": 23, "Ba 5d": 17, "O 2p": 2, "H 1s": 1, "the rest": 57}}, "ground_state": {"method": "r²SCAN+rVV10", "program": "our DFT code", "energy_above_hull_meV_per_atom": 53, "magnetic_order": "none"}, "notes_on_the_results": {"notes": ["The highest energy at which Ba 5p holds most of the states is −9.64 eV, and the next band begins 0.70 eV above that.", "The rest of the states lies in shells that aren't named, such as most elements' outer s, or in no orbital, as between the atoms. At the conduction-band bottom it is so large that the named shells are a poor description. Most metals' empty p shells aren't projected on, so their neighbours' counts and shares take in part of that weight."]}, "run_times": {"this_property": ["Our DFT code, r²SCAN+rVV10 single point with density of states, 2 runs (22 atoms, 100 k-points, 900-point k-mesh for the density of states): 26 to 29 s each on 16 vCPUs (AMD EPYC).", "Of these, the runs added for the analysis of the shells (methods run: r²SCAN+rVV10) used 6.9 vCPU-minutes.", "Of these, the runs added for the analysis of the band edges (methods run: r²SCAN+rVV10) used 7.7 vCPU-minutes.", "A calculation may also rest on runs that weren't added for it."]}}